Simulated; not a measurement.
{"material": "amorphous SiO₂/largely crystalline HfO₂ with an oxide layer of 75% Th and 25% Ge", "family": "dipole layers between amorphous silica and largely crystalline hafnia", "design": {"dopant": "Ge", "codopant": "Th", "share": 75}, "added_cations_1e14_per_cm2": {"Ge": 1.81, "Th": 5.44}, "method": "Learned potentials made this structure. NEP89 quenched the two films, and PET-MAD relaxed them, and then, with every mass set to 25 u, melted the middle of the stack at 5000 K, held it at 3200 K for 4.5 ps, cooled it to 1400 K in 9 ps and then to 100 K, and relaxed it. r²SCAN at 500 eV (PAW, Γ point, dipole correction) then relaxed it for up to 12 steps, towards 0.12 eV/Å. Atoms tagged 0 stayed where the potentials put them, and those tagged 2 moved as one body. The undoped stacks' and crystalline oxides' values were calculated beforehand in the DFT code, with the same PAW files. A threshold shift is the vacuum step of a blank, which is the same stack with a layer of HfO₂, less this stack's.", "check_against_measurements": "This method missed its check: for six elements, differences between mean shifts were 0.32 V off, where 0.25 was allowed and predicting no change gives 0.44. That supports a large change's direction, and not its size. The other quantities are unchecked. No measured shift was compared for Ge. No measured shift was compared for Th.", "limits": "There is no silicon channel, gate metal or fixed charge, and the layer was put at the interface by hand. The potentials have no explicit long-range electrostatics. PET-MAD's energies favour large dipoles more than r²SCAN's do, so it probably exaggerates differences between layers. The slab's free faces can set its gap. The melt's height is fixed by an assumed volume for each oxide, which the added thickness mostly repeats.", "note": "This is one small glass. Its step scatters from glass to glass by 0.6 to 1.2 V, depending on the layer, so only the mean of many is a prediction. A state's shares are as the DFT code divides it among the atoms, and another division would give other shares.", "zero_of_the_shifts": "The blank only adds HfO₂ to HfO₂, which should shift nothing, yet its vacuum step lies 0.26 ± 0.05 V from that of the stack with no layer, for an unknown cause. So the zero of these shifts is unsure by about that much, and those from the blank were mostly more negative than the measured ones.", "threshold_shift_of_all_cells_V": {"mean": -0.305, "standard_error": 0.062, "cells": 126, "mean_from_the_stack_with_no_layer": -0.036}, "r2SCAN": {"vacuum_step_hafnia_less_silica_eV": -1.076, "slab_gap_eV": 4.341, "highest_filled_state_shares": {"Si": 0.0, "O": 0.9, "Hf": 0.01, "Th": 0.07, "Ge": 0.01}, "lowest_empty_state_shares": {"Si": 0.0, "O": 0.4, "Hf": 0.6, "Th": 0.0, "Ge": 0.0}, "threshold_shift_V": 0.454, "largest_force_left_eV_per_angstrom": 0.107, "dopants": {"Ge": {"effective_coordination_number": 4.06, "oxygen_bond_angstrom": 1.765, "share_of_its_oxygens_on_Si": 0.62, "share_of_its_oxygens_on_Hf": 0.38}, "Th": {"effective_coordination_number": 5.65, "oxygen_bond_angstrom": 2.332, "share_of_its_oxygens_on_Si": 0.36, "share_of_its_oxygens_on_Hf": 0.52}}, "Si_O_Si_bridges": 41, "oxygens_on_one_Si": 14, "O_O_bonds": 0}, "structure_from_the_learned_potentials": {"cell_angstrom": [10.5, 10.5, 30.0], "elements": "Si O O Si Si O O O O Si O O O Si O Si O Si O O O O Si O Si Si Si Si O O Si O O O Si Si Si Si O O O O Si O O O Si O O O O O O O O Si O O O O O O O O O Si O Si O Si O Si O O O Hf O O Hf O Hf Hf Hf O O Hf Hf O Hf O O O Hf O Hf O O O O O Hf Hf O O Hf O Hf O O O O O O Hf Hf O O Hf O O O O O Hf O Hf O O O Hf O Hf O O O Hf Hf O O Hf O O O O O Th O O O Th O O Th Ge O O O Ge O O O Th O O O Th O Th", "tags": "011110101110101011011100011100110011010010000101001111111101111000100001212211212121211222211211112122212211112111122122121122222212211212112121111111111111111111111111", "positions_angstrom": [[6.169, 8.598, 8.704], [1.052, 9.95, 11.371], [9.381, 3.199, 9.858], [9.928, 9.868, 11.161], [9.402, 3.019, 13.129], [3.147, 6.063, 6.945], [2.474, 5.35, 11.711], [7.966, 6.501, 6.202], [5.38, 8.124, 10.025], [6.225, 8.979, 14.011], [8.289, 1.922, 12.694], [3.481, 0.656, 8.365], [6.686, 4.845, 13.211], [1.668, 5.991, 7.635], [4.761, 8.845, 14.605], [1.436, 3.488, 6.336], [3.523, 8.656, 11.846], [1.929, 2.52, 13.332], [7.749, 8.847, 8.896], [9.319, 0.311, 15.02], [4.885, 1.294, 10.389], [7.298, 8.22, 14.982], [9.06, 3.06, 6.682], [9.16, 4.525, 7.326], [2.323, 1.757, 8.553], [9.295, 4.69, 10.628], [5.334, 4.835, 12.376], [1.512, 6.179, 10.66], [2.502, 4.258, 5.323], [5.231, 5.897, 5.545], [8.564, 7.53, 9.721], [8.239, 6.037, 10.543], [0.892, 1.212, 9.074], [1.892, 6.64, 9.115], [4.963, 7.897, 11.563], [10.246, 0.853, 16.298], [6.396, 6.218, 6.689], [1.911, 8.786, 12.164], [6.425, 4.864, 7.626], [9.197, 1.808, 7.715], [9.021, 3.488, 14.616], [5.918, 7.503, 7.545], [6.14, 3.351, 7.049], [2.119, 2.193, 7.0], [5.834, 2.175, 8.119], [2.984, 2.888, 9.546], [3.899, 4.96, 5.973], [1.728, 4.092, 13.896], [10.445, 3.09, 5.742], [4.702, 3.563, 6.3], [1.222, 7.433, 11.623], [2.893, 2.348, 12.037], [0.251, 5.273, 10.346], [9.274, 4.301, 12.187], [4.931, 6.309, 11.811], [3.967, 2.59, 10.833], [5.047, 3.752, 11.187], [9.327, 0.559, 10.23], [7.493, 2.953, 6.167], [4.191, 4.456, 13.499], [6.181, 8.465, 12.468], [9.575, 8.402, 10.582], [2.726, 1.742, 14.504], [9.209, 6.753, 8.533], [0.376, 6.528, 6.715], [5.028, 0.92, 8.783], [9.18, 9.764, 12.625], [9.854, 1.72, 9.198], [5.696, 10.062, 8.283], [9.309, 6.097, 7.085], [1.32, 4.409, 7.696], [2.779, 5.246, 13.331], [7.288, 10.132, 22.859], [7.309, 8.462, 19.03], [2.034, 2.396, 24.625], [5.539, 3.767, 23.15], [3.497, 6.35, 18.602], [9.029, 8.68, 20.959], [3.79, 6.351, 24.252], [9.151, 6.105, 20.881], [2.038, 3.766, 23.152], [5.78, 9.88, 19.267], [9.038, 9.018, 23.152], [5.524, 3.527, 21.121], [5.541, 5.206, 24.676], [7.014, 2.353, 20.343], [0.289, 7.362, 20.546], [7.287, 7.606, 22.668], [0.29, 6.353, 24.252], [0.285, 7.605, 22.668], [9.038, 7.647, 24.625], [2.08, 6.254, 20.717], [2.993, 6.501, 16.483], [5.54, 10.456, 24.675], [2.024, 4.858, 19.221], [4.685, 5.087, 16.58], [0.266, 5.905, 18.928], [8.951, 3.205, 20.735], [2.035, 7.646, 24.627], [0.234, 8.547, 18.898], [2.037, 9.017, 23.153], [7.29, 6.352, 24.251], [3.783, 7.605, 22.669], [10.418, 0.423, 19.961], [0.288, 1.103, 24.25], [0.288, 10.13, 22.862], [0.446, 2.181, 20.523], [5.642, 8.768, 21.038], [2.05, 3.627, 21.002], [2.175, 4.618, 17.058], [0.284, 2.354, 22.666], [0.85, 10.097, 16.339], [7.437, 5.805, 19.181], [9.129, 4.728, 19.243], [7.368, 7.222, 20.629], [9.038, 10.456, 24.675], [3.782, 2.354, 22.666], [5.548, 5.265, 18.605], [0.29, 4.882, 22.862], [2.039, 10.455, 24.676], [3.863, 3.703, 18.908], [5.536, 2.397, 24.621], [3.926, 9.046, 19.203], [3.729, 7.512, 20.521], [2.041, 5.204, 24.677], [3.789, 1.103, 24.25], [9.035, 2.397, 24.621], [3.788, 4.881, 22.862], [5.536, 7.647, 24.624], [9.038, 3.768, 23.15], [5.384, 6.3, 20.386], [7.289, 1.104, 24.248], [3.788, 10.13, 22.862], [2.297, 1.266, 20.093], [0.357, 2.215, 13.009], [5.538, 9.018, 23.151], [3.821, 2.503, 20.56], [7.284, 2.357, 22.665], [6.671, 3.474, 18.771], [9.038, 9.76, 18.977], [9.039, 5.206, 24.675], [0.499, 2.247, 16.123], [7.289, 4.883, 22.86], [1.984, 8.776, 20.969], [1.591, 9.006, 13.741], [3.878, 2.924, 16.41], [6.43, 6.64, 17.02], [2.947, 8.45, 16.836], [7.552, 0.499, 19.728], [7.065, 4.78, 15.412], [9.17, 6.171, 15.011], [5.998, 9.624, 17.235], [3.07, 10.014, 15.307], [7.055, 8.266, 16.874], [6.688, 0.043, 13.932], [3.354, 0.863, 17.187], [5.905, 2.932, 15.723], [8.324, 0.46, 13.593], [5.182, 1.179, 19.99], [0.95, 6.776, 16.236], [0.424, 3.415, 18.957], [1.961, 9.99, 18.72], [8.8, 8.609, 17.049], [9.37, 0.725, 17.62], [2.82, 6.432, 14.392], [0.077, 4.52, 16.043], [8.756, 4.498, 17.244], [10.053, 8.118, 15.209]]}, "structure_after_r2SCAN": {"cell_angstrom": [10.5, 10.5, 30.0], "elements": "Si O O Si Si O O O O Si O O O Si O Si O Si O O O O Si O Si Si Si Si O O Si O O O Si Si Si Si O O O O Si O O O Si O O O O O O O O Si O O O O O O O O O Si O Si O Si O Si O O O Hf O O Hf O Hf Hf Hf O O Hf Hf O Hf O O O Hf O Hf O O O O O Hf Hf O O Hf O Hf O O O O O O Hf Hf O O Hf O O O O O Hf O Hf O O O Hf O Hf O O O Hf Hf O O Hf O O O O O Th O O O Th O O Th Ge O O O Ge O O O Th O O O Th O Th", "tags": "011110101110101011011100011100110011010010000101001111111101111000100001212211212121211222211211112122212211112111122122121122222212211212112121111111111111111111111111", "positions_angstrom": [[6.169, 8.598, 8.704], [1.013, 9.925, 11.307], [9.365, 3.192, 9.859], [9.887, 9.861, 11.133], [9.381, 3.076, 13.09], [3.147, 6.063, 6.945], [2.46, 5.331, 11.658], [7.966, 6.501, 6.202], [5.353, 8.118, 9.995], [6.143, 9.095, 13.925], [8.279, 2.005, 12.573], [3.481, 0.656, 8.365], [6.696, 4.869, 13.11], [1.668, 5.991, 7.635], [4.686, 8.95, 14.515], [1.436, 3.488, 6.336], [3.467, 8.66, 11.776], [1.908, 2.592, 13.29], [7.749, 8.847, 8.896], [9.188, 0.439, 14.942], [4.873, 1.302, 10.385], [7.238, 8.389, 14.905], [9.06, 3.06, 6.682], [9.16, 4.525, 7.326], [2.323, 1.757, 8.553], [9.275, 4.699, 10.601], [5.33, 4.851, 12.315], [1.484, 6.167, 10.641], [2.502, 4.258, 5.323], [5.231, 5.897, 5.545], [8.538, 7.514, 9.719], [8.193, 6.018, 10.503], [0.892, 1.212, 9.074], [1.892, 6.64, 9.115], [4.913, 7.909, 11.527], [10.151, 0.946, 16.194], [6.396, 6.218, 6.689], [1.863, 8.772, 12.121], [6.425, 4.864, 7.626], [9.197, 1.808, 7.715], [8.963, 3.533, 14.569], [5.918, 7.503, 7.545], [6.14, 3.351, 7.049], [2.119, 2.193, 7.0], [5.834, 2.175, 8.119], [2.992, 2.907, 9.507], [3.899, 4.96, 5.973], [1.725, 4.161, 13.864], [10.445, 3.09, 5.742], [4.702, 3.563, 6.3], [1.171, 7.402, 11.625], [2.864, 2.381, 11.992], [0.224, 5.283, 10.277], [9.321, 4.376, 12.172], [4.876, 6.326, 11.784], [3.958, 2.61, 10.804], [5.035, 3.78, 11.119], [9.301, 0.539, 10.186], [7.493, 2.953, 6.167], [4.192, 4.454, 13.439], [6.131, 8.498, 12.413], [9.521, 8.374, 10.618], [2.703, 1.817, 14.46], [9.209, 6.753, 8.533], [0.376, 6.528, 6.715], [5.028, 0.92, 8.783], [9.142, 9.825, 12.599], [9.854, 1.72, 9.198], [5.696, 10.062, 8.283], [9.309, 6.097, 7.085], [1.32, 4.409, 7.696], [2.802, 5.281, 13.274], [7.19, 10.266, 22.763], [7.201, 8.612, 18.933], [1.936, 2.53, 24.529], [5.44, 3.901, 23.054], [3.414, 6.477, 18.526], [8.929, 8.825, 20.868], [3.692, 6.485, 24.156], [9.058, 6.249, 20.789], [1.94, 3.9, 23.056], [5.673, 10.032, 19.161], [8.939, 9.152, 23.056], [5.423, 3.664, 21.032], [5.443, 5.34, 24.58], [6.915, 2.487, 20.253], [0.19, 7.502, 20.448], [7.189, 7.74, 22.572], [0.192, 6.487, 24.156], [0.187, 7.739, 22.572], [8.94, 7.781, 24.53], [1.98, 6.396, 20.626], [2.938, 6.611, 16.387], [5.442, 10.59, 24.579], [1.933, 5.001, 19.136], [4.626, 5.184, 16.52], [0.17, 6.043, 18.815], [8.85, 3.357, 20.647], [1.937, 7.78, 24.532], [0.138, 8.692, 18.812], [1.939, 9.151, 23.058], [7.192, 6.486, 24.156], [3.685, 7.739, 22.573], [10.307, 0.581, 19.877], [0.19, 1.237, 24.154], [0.19, 10.264, 22.766], [0.34, 2.334, 20.428], [5.554, 8.92, 20.941], [1.952, 3.778, 20.907], [2.119, 4.729, 16.977], [0.186, 2.488, 22.57], [0.729, 10.175, 16.222], [7.352, 5.983, 19.074], [9.02, 4.88, 19.16], [7.268, 7.38, 20.533], [8.94, 10.59, 24.58], [3.684, 2.488, 22.57], [5.467, 5.423, 18.525], [0.192, 5.016, 22.767], [1.941, 10.589, 24.58], [3.769, 3.84, 18.835], [5.437, 2.531, 24.525], [3.835, 9.169, 19.11], [3.637, 7.648, 20.421], [1.943, 5.338, 24.581], [3.69, 1.237, 24.154], [8.937, 2.531, 24.526], [3.69, 5.015, 22.766], [5.438, 7.781, 24.528], [8.94, 3.902, 23.054], [5.297, 6.449, 20.306], [7.191, 1.238, 24.153], [3.689, 10.264, 22.766], [2.184, 1.422, 20.013], [0.339, 2.27, 12.976], [5.44, 9.152, 23.055], [3.725, 2.641, 20.474], [7.186, 2.491, 22.569], [6.58, 3.631, 18.705], [8.934, 9.905, 18.89], [8.941, 5.34, 24.58], [0.436, 2.326, 16.023], [7.191, 5.017, 22.764], [1.89, 8.916, 20.872], [1.534, 9.03, 13.684], [3.834, 3.037, 16.388], [6.308, 6.8, 16.924], [2.83, 8.545, 16.756], [7.444, 0.642, 19.628], [7.016, 4.87, 15.352], [9.034, 6.229, 15.002], [5.926, 9.782, 17.135], [2.972, 10.105, 15.242], [6.969, 8.41, 16.793], [6.59, 0.16, 13.76], [3.255, 0.945, 17.118], [5.834, 3.018, 15.664], [8.241, 0.554, 13.489], [5.08, 1.33, 19.885], [0.909, 6.825, 16.016], [0.328, 3.561, 18.853], [1.864, 10.142, 18.66], [8.716, 8.72, 16.974], [9.289, 0.847, 17.528], [2.891, 6.492, 14.295], [0.012, 4.587, 16.018], [8.65, 4.583, 17.171], [9.942, 8.194, 15.118]]}, "run_times": ["melt and quench of 2 cells with the learned potential PET-MAD, 64 runs (168 atoms): 3,576 to 6,918 s each on 4 vCPUs (AMD EPYC, Intel Xeon).", "r²SCAN relaxation, 127 runs (168 atoms): 183 to 1,219 s each on 16 vCPUs (AMD EPYC, Intel Xeon).", "HSE06 single point, 4 runs (168 atoms): 518 to 1,259 s each on 16 vCPUs (AMD EPYC, Intel Xeon)."]}